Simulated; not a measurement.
{"formula": "AgBiO(AsO4)", "space_group": "C2/c", "property": "plasma frequency and Fermi velocity", "method": {"name": "r²SCAN", "program": "The DFT code and BoltzTraP2 26.3.1", "known_error": "In our tests on 28 metals, its plasma frequencies missed the measured ones by 13% in the median and were mostly too high, most of all in the magnets Fe and FeSn, at 1.7 and 2.6 times the measured."}, "notes": ["BoltzTraP2 interpolated the bands from 15019 irreducible k-points. The sums over the Fermi surface are at 300 K, without spin–orbit coupling. The plasma frequency is Drude's, unscreened. All electrons are taken to have one mean free path λ, which isn't calculated. Correlations that make electrons heavier are left out.", "The remaining notes are on the crystal's structure and ground state.", "r²SCAN puts Cu's and Ag's filled d levels too high, so such a compound's gap is typically 0.8 to 1.5 eV too narrow, and can close."], "caution": "Some of these results are doubtful; see the notes after them.", "values": {"plasma_frequency_eV": 1.3, "rms_fermi_velocity_1e5_m_per_s": 2.52, "resistivity_times_mean_free_path_1e-16_ohm_m2": 88.7, "lowest_plasma_frequency_eV": 0.43, "highest_plasma_frequency_eV": 2.12, "resistivity_times_mean_free_path_along_best_axis_1e-16_ohm_m2": 35.6, "resistivity_times_mean_free_path_along_worst_axis_1e-16_ohm_m2": 604}, "structure": {"cell": {"a": 7.357, "b": 9.174, "c": 7.852, "beta": 115.47}, "sites": [["Ag", "4e", 0, 0.3295, 0.25], ["Bi", "4a", 0, 0, 0], ["As", "4e", 0, 0.6732, 0.25], ["O", "4e", 0, 0.0873, 0.25], ["O", "8f", 0.1078, 0.2223, 0.64], ["O", "8f", 0.1701, 0.4411, 0.9099]], "relaxed_in": "r²SCAN", "starting_structure": "a calculated one from the Alexandria database"}, "ground_state": {"method": "r²SCAN", "program": "dft", "energy_above_hull_meV_per_atom": 90, "magnetic_order": "none"}, "notes_on_the_results": {"notes": ["The plasma frequency is 2.12 eV at 2° from c, 0.64 at 2° from the normal to the bc plane and 0.43 along b, with a root mean square of 1.30. On their own k-mesh, these sums have 0.15 states per eV and atom at the Fermi level.", "The resistivity times λ is 35.6 × 10⁻¹⁶ Ω m² along c, 246 normal to the bc plane and 604 along b, with a harmonic mean of 88.7.", "In this method it has few carriers, whose number rests on a slight overlap of the bands, so these figures are only rough."]}, "run_times": {"this_property": ["r²SCAN single point with band energies, 27 runs (16 atoms, 180 k-points): from 13 s (bands at 114 k-points) to 69 s (bands at 1,083 k-points) on 16 vCPUs (AMD EPYC), summing to 19 min.", "BoltzTraP2, band interpolation and Boltzmann transport, 4 runs (16 atoms, 2 bands): from 3 s (114 irreducible k-points) to 19 s (1,813 irreducible k-points) on 4 vCPUs (AMD EPYC), summing to 30 s.", "BoltzTraP2, band interpolation and Boltzmann transport, 2 runs (16 atoms, 2 bands): 59 s (5,414 irreducible k-points) and 13 min (15,019 irreducible k-points) on 32 vCPUs.", "Together these used 13 vCPU-hours."]}}